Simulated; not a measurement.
{"formula": "CaSn2O3", "space_group": "Pnma", "property": "shifts of the vibrations at Γ with pressure", "method": {"name": "harmonic modes at Γ, from force constants by displacements in r²SCAN+rVV10, in cells with 2% less and more volume, with the shape and atoms relaxed", "program": "The DFT code, with our own scripts for the modes and their slopes", "known_error": "In our tests on 14 insulators without moments, half of 62 measured slopes, all under 10 cm⁻¹ per GPa, were met within 0.4, and nine in ten within 1.1."}, "notes": ["A Grüneisen parameter is −d ln ν/d ln V, and a slope is that times the frequency over the bulk modulus, both at zero pressure and 0 K.", "Under 50 cm⁻¹ neither a Grüneisen parameter nor a slope counts as a value, since a small error in the forces can change them much.", "In our tests, two codes' Grüneisen parameters differed by up to 0.15 for lines above 170 cm⁻¹, and mostly by up to 0.4 for those from 90 to 150, and none under 90 was compared. For a line near 90 cm⁻¹ that pressure softens fast, they were −5.9 and −4.4.", "Polar modes are taken at their transverse frequencies.", "The values leave out spin–orbit coupling.", "The remaining notes are on the crystal's structure and ground state.", "The gap in r²SCAN+rVV10 is typically 20 to 30% too narrow, by our tests."], "values": {"highest_mode_slope_cm-1_per_GPa": 6.2, "highest_mode_gruneisen_parameter": 0.27, "least_gruneisen_parameter_of_modes_from_50_cm-1": -0.08, "modes": [{"frequency_cm-1": 23, "symmetry": "B2g", "allowed_in": "Raman", "gruneisen_parameter": null, "slope_cm-1_per_GPa": null, "kinetic_energy_and_motion": "Sn 72%, O 15%"}, {"frequency_cm-1": 26, "symmetry": "Ag", "allowed_in": "Raman", "gruneisen_parameter": null, "slope_cm-1_per_GPa": null, "kinetic_energy_and_motion": "Sn 73%"}, {"frequency_cm-1": 34, "symmetry": "Au", "allowed_in": "neither Raman nor infrared", "gruneisen_parameter": null, "slope_cm-1_per_GPa": null, "kinetic_energy_and_motion": "Sn 91%"}, {"frequency_cm-1": 45, "symmetry": "B3g", "allowed_in": "Raman", "gruneisen_parameter": null, "slope_cm-1_per_GPa": null, "kinetic_energy_and_motion": "Sn 91%"}, {"frequency_cm-1": 46, "symmetry": "B1g", "allowed_in": "Raman", "gruneisen_parameter": null, "slope_cm-1_per_GPa": null, "kinetic_energy_and_motion": "Sn 76%"}, {"frequency_cm-1": 81, "symmetry": "B2u", "allowed_in": "infrared", "gruneisen_parameter": 0.1, "slope_cm-1_per_GPa": 0.4, "kinetic_energy_and_motion": "Sn 93%"}, {"frequency_cm-1": 84, "symmetry": "B1g", "allowed_in": "Raman", "gruneisen_parameter": 0.4, "slope_cm-1_per_GPa": 1.2, "kinetic_energy_and_motion": "Sn 93%"}, {"frequency_cm-1": 120, "symmetry": "Au", "allowed_in": "neither Raman nor infrared", "gruneisen_parameter": 0.3, "slope_cm-1_per_GPa": 1.4, "kinetic_energy_and_motion": "Sn 90%"}, {"frequency_cm-1": 121, "symmetry": "B1g", "allowed_in": "Raman", "gruneisen_parameter": 0.1, "slope_cm-1_per_GPa": 0.2, "kinetic_energy_and_motion": "Sn 72%"}, {"frequency_cm-1": 122, "symmetry": "Ag", "allowed_in": "Raman", "gruneisen_parameter": 0.1, "slope_cm-1_per_GPa": 0.4, "kinetic_energy_and_motion": "Sn 69%, Ca 16%, O 15%"}, {"frequency_cm-1": 124, "symmetry": "B3g", "allowed_in": "Raman", "gruneisen_parameter": 0.6, "slope_cm-1_per_GPa": 2.6, "kinetic_energy_and_motion": "Sn 90%"}, {"frequency_cm-1": 127, "symmetry": "B2g", "allowed_in": "Raman", "gruneisen_parameter": 0.3, "slope_cm-1_per_GPa": 1.1, "kinetic_energy_and_motion": "Sn 75%, Ca 18%"}, {"frequency_cm-1": 127, "symmetry": "B3u", "allowed_in": "infrared", "gruneisen_parameter": 0.5, "slope_cm-1_per_GPa": 2.1, "kinetic_energy_and_motion": "Sn 64%, O 18%, Ca 18%"}, {"frequency_cm-1": 130, "symmetry": "B1u", "allowed_in": "infrared", "gruneisen_parameter": 0.4, "slope_cm-1_per_GPa": 1.8, "kinetic_energy_and_motion": "Sn 75%, Ca 19%"}, {"frequency_cm-1": 130, "symmetry": "B2u", "allowed_in": "infrared", "gruneisen_parameter": 0.4, "slope_cm-1_per_GPa": 1.9, "kinetic_energy_and_motion": "Sn 73%"}, {"frequency_cm-1": 143, "symmetry": "B3u", "allowed_in": "infrared", "gruneisen_parameter": 0.4, "slope_cm-1_per_GPa": 2.0, "kinetic_energy_and_motion": "Sn 64%, O 26%"}, {"frequency_cm-1": 145, "symmetry": "B2g", "allowed_in": "Raman", "gruneisen_parameter": 0.1, "slope_cm-1_per_GPa": 0.4, "kinetic_energy_and_motion": "Sn 91%"}, {"frequency_cm-1": 147, "symmetry": "B1u", "allowed_in": "infrared", "gruneisen_parameter": 0.1, "slope_cm-1_per_GPa": 0.5, "kinetic_energy_and_motion": "Sn 90%"}, {"frequency_cm-1": 147, "symmetry": "Ag", "allowed_in": "Raman", "gruneisen_parameter": 0.8, "slope_cm-1_per_GPa": 3.8, "kinetic_energy_and_motion": "Sn 54%, O 30%, Ca 16%"}, {"frequency_cm-1": 154, "symmetry": "B3g", "allowed_in": "Raman", "gruneisen_parameter": 0.1, "slope_cm-1_per_GPa": 0.8, "kinetic_energy_and_motion": "Sn 86%"}, {"frequency_cm-1": 161, "symmetry": "Au", "allowed_in": "neither Raman nor infrared", "gruneisen_parameter": 0.4, "slope_cm-1_per_GPa": 2.1, "kinetic_energy_and_motion": "Sn 90%"}, {"frequency_cm-1": 163, "symmetry": "Ag", "allowed_in": "Raman", "gruneisen_parameter": 0.3, "slope_cm-1_per_GPa": 1.9, "kinetic_energy_and_motion": "Sn 54%, Ca 25%, O 21%"}, {"frequency_cm-1": 169, "symmetry": "B3u", "allowed_in": "infrared", "gruneisen_parameter": 0.6, "slope_cm-1_per_GPa": 3.3, "kinetic_energy_and_motion": "Sn 47%, Ca 34%, O 20%"}, {"frequency_cm-1": 214, "symmetry": "B3g", "allowed_in": "Raman", "gruneisen_parameter": 0.33, "slope_cm-1_per_GPa": 2.4, "kinetic_energy_and_motion": "Ca 88%"}, {"frequency_cm-1": 214, "symmetry": "Au", "allowed_in": "neither Raman nor infrared", "gruneisen_parameter": 0.35, "slope_cm-1_per_GPa": 2.6, "kinetic_energy_and_motion": "Ca 89%"}, {"frequency_cm-1": 219, "symmetry": "B1u", "allowed_in": "infrared", "gruneisen_parameter": 0.17, "slope_cm-1_per_GPa": 1.3, "kinetic_energy_and_motion": "Ca 59%, Sn 28%"}, {"frequency_cm-1": 221, "symmetry": "B3u", "allowed_in": "infrared", "gruneisen_parameter": 0.43, "slope_cm-1_per_GPa": 3.3, "kinetic_energy_and_motion": "O 75%"}, {"frequency_cm-1": 221, "symmetry": "Ag", "allowed_in": "Raman", "gruneisen_parameter": 0.43, "slope_cm-1_per_GPa": 3.3, "kinetic_energy_and_motion": "O 73%"}, {"frequency_cm-1": 222, "symmetry": "B2g", "allowed_in": "Raman", "gruneisen_parameter": 0.27, "slope_cm-1_per_GPa": 2.1, "kinetic_energy_and_motion": "Ca 61%, Sn 27%"}, {"frequency_cm-1": 223, "symmetry": "B1g", "allowed_in": "Raman", "gruneisen_parameter": 0.73, "slope_cm-1_per_GPa": 5.7, "kinetic_energy_and_motion": "O 95%"}, {"frequency_cm-1": 223, "symmetry": "B2u", "allowed_in": "infrared", "gruneisen_parameter": 0.76, "slope_cm-1_per_GPa": 5.9, "kinetic_energy_and_motion": "O 94%"}, {"frequency_cm-1": 252, "symmetry": "B1u", "allowed_in": "infrared", "gruneisen_parameter": 0.83, "slope_cm-1_per_GPa": 7.3, "kinetic_energy_and_motion": "Ca 60%, O 21%, Sn 19%"}, {"frequency_cm-1": 253, "symmetry": "B2g", "allowed_in": "Raman", "gruneisen_parameter": 0.87, "slope_cm-1_per_GPa": 7.6, "kinetic_energy_and_motion": "Ca 62%, O 20%, Sn 19%"}, {"frequency_cm-1": 256, "symmetry": "Ag", "allowed_in": "Raman", "gruneisen_parameter": 0.67, "slope_cm-1_per_GPa": 5.9, "kinetic_energy_and_motion": "O 65%, Ca 33%"}, {"frequency_cm-1": 259, "symmetry": "B3u", "allowed_in": "infrared", "gruneisen_parameter": 0.81, "slope_cm-1_per_GPa": 7.3, "kinetic_energy_and_motion": "O 65%, Ca 33%"}, {"frequency_cm-1": 259, "symmetry": "B1g", "allowed_in": "Raman", "gruneisen_parameter": 0.37, "slope_cm-1_per_GPa": 3.3, "kinetic_energy_and_motion": "Ca 54%, Sn 40%"}, {"frequency_cm-1": 262, "symmetry": "B2u", "allowed_in": "infrared", "gruneisen_parameter": 0.45, "slope_cm-1_per_GPa": 4.1, "kinetic_energy_and_motion": "Ca 53%, Sn 41%"}, {"frequency_cm-1": 276, "symmetry": "Ag", "allowed_in": "Raman", "gruneisen_parameter": 0.39, "slope_cm-1_per_GPa": 3.8, "kinetic_energy_and_motion": "Ca 80%"}, {"frequency_cm-1": 280, "symmetry": "B3u", "allowed_in": "infrared", "gruneisen_parameter": 0.42, "slope_cm-1_per_GPa": 4.1, "kinetic_energy_and_motion": "Ca 76%, Sn 18%"}, {"frequency_cm-1": 290, "symmetry": "B3g", "allowed_in": "Raman", "gruneisen_parameter": 0.38, "slope_cm-1_per_GPa": 3.9, "kinetic_energy_and_motion": "O 87%"}, {"frequency_cm-1": 296, "symmetry": "Au", "allowed_in": "neither Raman nor infrared", "gruneisen_parameter": 0.52, "slope_cm-1_per_GPa": 5.4, "kinetic_energy_and_motion": "O 91%"}, {"frequency_cm-1": 296, "symmetry": "B2g", "allowed_in": "Raman", "gruneisen_parameter": 0.26, "slope_cm-1_per_GPa": 2.7, "kinetic_energy_and_motion": "O 76%, Ca 22%"}, {"frequency_cm-1": 300, "symmetry": "B1u", "allowed_in": "infrared", "gruneisen_parameter": 0.35, "slope_cm-1_per_GPa": 3.6, "kinetic_energy_and_motion": "O 74%, Ca 24%"}, {"frequency_cm-1": 339, "symmetry": "B1u", "allowed_in": "infrared", "gruneisen_parameter": 0.32, "slope_cm-1_per_GPa": 3.7, "kinetic_energy_and_motion": "O 82%"}, {"frequency_cm-1": 339, "symmetry": "B1g", "allowed_in": "Raman", "gruneisen_parameter": 0.77, "slope_cm-1_per_GPa": 9.1, "kinetic_energy_and_motion": "O 84%"}, {"frequency_cm-1": 341, "symmetry": "B2g", "allowed_in": "Raman", "gruneisen_parameter": 0.31, "slope_cm-1_per_GPa": 3.6, "kinetic_energy_and_motion": "O 83%"}, {"frequency_cm-1": 342, "symmetry": "B2u", "allowed_in": "infrared", "gruneisen_parameter": 0.76, "slope_cm-1_per_GPa": 9.0, "kinetic_energy_and_motion": "O 80%"}, {"frequency_cm-1": 345, "symmetry": "B3g", "allowed_in": "Raman", "gruneisen_parameter": 0.55, "slope_cm-1_per_GPa": 6.6, "kinetic_energy_and_motion": "O 88%; stretches Sn–O"}, {"frequency_cm-1": 347, "symmetry": "Au", "allowed_in": "neither Raman nor infrared", "gruneisen_parameter": 0.56, "slope_cm-1_per_GPa": 6.8, "kinetic_energy_and_motion": "O 87%; stretches Sn–O"}, {"frequency_cm-1": 369, "symmetry": "Ag", "allowed_in": "Raman", "gruneisen_parameter": 0.48, "slope_cm-1_per_GPa": 6.2, "kinetic_energy_and_motion": "O 89%"}, {"frequency_cm-1": 371, "symmetry": "B3u", "allowed_in": "infrared", "gruneisen_parameter": 0.52, "slope_cm-1_per_GPa": 6.7, "kinetic_energy_and_motion": "O 90%"}, {"frequency_cm-1": 383, "symmetry": "Au", "allowed_in": "neither Raman nor infrared", "gruneisen_parameter": 0.38, "slope_cm-1_per_GPa": 5.1, "kinetic_energy_and_motion": "O 94%; stretches Sn–O"}, {"frequency_cm-1": 391, "symmetry": "B3g", "allowed_in": "Raman", "gruneisen_parameter": 0.49, "slope_cm-1_per_GPa": 6.6, "kinetic_energy_and_motion": "O 94%; stretches Sn–O"}, {"frequency_cm-1": 392, "symmetry": "B1u", "allowed_in": "infrared", "gruneisen_parameter": 0.41, "slope_cm-1_per_GPa": 5.6, "kinetic_energy_and_motion": "O 90%"}, {"frequency_cm-1": 395, "symmetry": "B2g", "allowed_in": "Raman", "gruneisen_parameter": 0.46, "slope_cm-1_per_GPa": 6.4, "kinetic_energy_and_motion": "O 89%"}, {"frequency_cm-1": 413, "symmetry": "B2g", "allowed_in": "Raman", "gruneisen_parameter": 0.36, "slope_cm-1_per_GPa": 5.2, "kinetic_energy_and_motion": "O 99%"}, {"frequency_cm-1": 413, "symmetry": "B1u", "allowed_in": "infrared", "gruneisen_parameter": 0.38, "slope_cm-1_per_GPa": 5.4, "kinetic_energy_and_motion": "O 99%"}, {"frequency_cm-1": 421, "symmetry": "B2u", "allowed_in": "infrared", "gruneisen_parameter": -0.08, "slope_cm-1_per_GPa": -1.2, "kinetic_energy_and_motion": "O 91%; stretches Sn–O"}, {"frequency_cm-1": 434, "symmetry": "Ag", "allowed_in": "Raman", "gruneisen_parameter": 0.31, "slope_cm-1_per_GPa": 4.7, "kinetic_energy_and_motion": "O 92%"}, {"frequency_cm-1": 435, "symmetry": "B3u", "allowed_in": "infrared", "gruneisen_parameter": 0.35, "slope_cm-1_per_GPa": 5.3, "kinetic_energy_and_motion": "O 91%"}, {"frequency_cm-1": 530, "symmetry": "B2u", "allowed_in": "infrared", "gruneisen_parameter": 0.43, "slope_cm-1_per_GPa": 7.9, "kinetic_energy_and_motion": "O 95%; stretches Sn–O"}, {"frequency_cm-1": 532, "symmetry": "B1g", "allowed_in": "Raman", "gruneisen_parameter": 0.45, "slope_cm-1_per_GPa": 8.3, "kinetic_energy_and_motion": "O 95%; stretches Sn–O"}, {"frequency_cm-1": 545, "symmetry": "B3u", "allowed_in": "infrared", "gruneisen_parameter": 0.41, "slope_cm-1_per_GPa": 7.7, "kinetic_energy_and_motion": "O 95%; stretches Sn–O"}, {"frequency_cm-1": 548, "symmetry": "Ag", "allowed_in": "Raman", "gruneisen_parameter": 0.43, "slope_cm-1_per_GPa": 8.1, "kinetic_energy_and_motion": "O 95%; stretches Sn–O"}, {"frequency_cm-1": 570, "symmetry": "B1g", "allowed_in": "Raman", "gruneisen_parameter": 0.3, "slope_cm-1_per_GPa": 5.9, "kinetic_energy_and_motion": "O 87%; stretches Sn–O"}, {"frequency_cm-1": 642, "symmetry": "B3g", "allowed_in": "Raman", "gruneisen_parameter": 0.26, "slope_cm-1_per_GPa": 5.7, "kinetic_energy_and_motion": "O 96%; stretches Sn–O"}, {"frequency_cm-1": 649, "symmetry": "Au", "allowed_in": "neither Raman nor infrared", "gruneisen_parameter": 0.31, "slope_cm-1_per_GPa": 7.0, "kinetic_energy_and_motion": "O 96%; stretches Sn–O"}, {"frequency_cm-1": 654, "symmetry": "B2g", "allowed_in": "Raman", "gruneisen_parameter": 0.23, "slope_cm-1_per_GPa": 5.2, "kinetic_energy_and_motion": "O 96%; stretches Sn–O"}, {"frequency_cm-1": 661, "symmetry": "B1u", "allowed_in": "infrared", "gruneisen_parameter": 0.27, "slope_cm-1_per_GPa": 6.2, "kinetic_energy_and_motion": "O 96%; stretches Sn–O"}], "bulk_modulus_GPa": 29, "percent_change_of_axes_for_1_percent_of_volume": {"a": 0.11, "b": 0.54, "c": 0.34}}, "structure": {"cell": {"a": 5.722, "b": 13.943, "c": 5.387}, "sites": [["Ca", "4c", 0.2269, 0.25, 0.0368], ["Sn", "8d", 0.2339, 0.6029, 0.0032], ["O", "4c", 0.3175, 0.25, 0.6193], ["O", "8d", 0.0074, 0.6429, 0.7196]], "relaxed_in": "r²SCAN+rVV10", "starting_structure": "a calculated one from the Open Quantum Materials Database"}, "ground_state": {"method": "r²SCAN+rVV10", "program": "dft", "energy_above_hull_meV_per_atom": 114, "magnetic_order": "none"}, "notes_on_the_results": {"notes": ["A separate calculation of its harmonic spectrum, by frozen waves, found no imaginary mode at its own wavevectors."]}, "run_times": {"this_property": ["r²SCAN+rVV10 relaxation in a fixed cell, 8 runs (24 atoms, 100 k-points): from 14 s (1 step) to 33 s (5 steps) on 16 vCPUs (AMD EPYC), summing to 3.2 min.", "r²SCAN+rVV10 finite-difference Γ-point phonons with their ground state, 3 runs (24 atoms, 40 k-points): 2.1 to 3.1 min each on 16 vCPUs, summing to 8.2 min.", "Together these used 3.0 vCPU-hours."]}}